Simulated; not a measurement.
{"formula": "MgCo2Si", "space_group": "P4/mmm", "property": "Bader charges", "method": {"name": "r²SCAN, with Bader's analysis of the density", "program": "our DFT code", "known_error": "In our tests on over 100 crystals, our DFT code's and VASP's mean charges of an element differed by 0.01 e in the median, and by about 0.3 e at most, in perchlorates, where our DFT code's match a calculation with all the electrons."}, "notes": ["A Bader charge is not an oxidation state: in a salt it's usually smaller, and in an alloy it also counts how the atoms share the space.", "Our own script averages the atoms' charges, and gives any maximum of the density on a bond between two like atoms of a non-metal or metalloid to those atoms.", "Electrons between the atoms, as in an electride, count as an atom's unless the density has a maximum there.", "The remaining notes are on the crystal's structure and ground state.", "r²SCAN puts the magnetic metals Cr, Fe and Co too low in energy beside many of their compounds, so one that has been made can seem unstable, most of all where that element is among its competing phases.", "r²SCAN can give a metal moments that are too large, or that the real one lacks, and can choose the wrong order."], "structure": {"cell": {"a": 2.782, "c": 6.083}, "sites": [["Mg", "1a", 0, 0, 0], ["Co", "2h", 0.5, 0.5, 0.288], ["Si", "1b", 0, 0, 0.5]], "relaxed_in": "r²SCAN", "starting_structure": "a calculated one from the Alexandria database"}, "values": {"mean_charges_e": {"Mg": 1.56, "Co": -1.01, "Si": 0.47}, "mean_basin_volumes_Å3": {"Mg": 5.2, "Co": 15.7, "Si": 10.5}}, "ground_state": {"method": "r²SCAN", "program": "our DFT code", "energy_above_hull_meV_per_atom": 60, "magnetic_order": "antiferromagnetic"}, "run_times": {"this_property": ["Our DFT code, r²SCAN single point with Bader charges (8 atoms, 2,268 k-points, spin-polarised): 30 s on 16 vCPUs (AMD EPYC)."]}}